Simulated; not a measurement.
{"formula": "AcHI2", "space_group": "R3m", "property": "spin–orbit splittings at the band edges", "method": {"name": "r²SCAN with spin–orbit coupling", "program": "dft", "known_error": "In our tests on 11 semiconductors with no atom heavier than tellurium, r²SCAN's split-off energies were typically 5% under the measured ones (in Carrier and Wei, arXiv:cond-mat/0403409), while its gaps are usually too narrow, and its spin splittings have had only one test against measurement (Sakano et al., arXiv:1205.3005)."}, "notes": ["The bands, and so the gap, were made self-consistent with spin–orbit coupling, with no atom moved.", "Coordinates of k are in the reciprocal axes of the conventional cell.", "The remaining notes are on the crystal's structure and ground state.", "The gap of a halide in r²SCAN+rVV10 is typically 25 to 35% too narrow, by our tests.", "With spin–orbit coupling a gap in r²SCAN+rVV10 is usually too narrow, so it needn't be nearer the real one than the gap without."], "values": {"r²SCAN_gap_without_the_coupling_eV": 3.98, "r²SCAN_gap_with_the_coupling_eV": 3.84, "valence_top_at": "near k = (0.03, 0.03, 1.5)", "conduction_bottom_at": "zone-boundary point k = (0, 0, 1.5)", "valence_spin_splitting_meV": 2, "conduction_spin_splitting_meV": 0, "conduction_spin_splitting_coefficient_α_eV_Å": "under 0.05"}, "structure": {"cell": {"a": 4.374, "c": 23.629}, "sites": [["Ac", "3a", 0, 0, 0], ["H", "3a", 0, 0, 0.3333], ["I", "3a", 0, 0, 0.5719], ["I", "3a", 0, 0, 0.7614]], "relaxed_in": "r²SCAN+rVV10", "starting_structure": "a calculated one from the Alexandria database"}, "ground_state": {"method": "r²SCAN+rVV10", "program": "dft", "energy_above_hull_meV_per_atom": 0, "magnetic_order": "none"}, "notes_on_the_results": {"notes": ["Without the coupling, neither edge is a threefold level that lies clear of the other bands, so no split-off energy is given.", "Spins at the valence edge: the band's two branches lie 2.5 meV apart. The edge lies 0.090 Å⁻¹ from the zone-boundary point k = (0, 0, 1.5), where time reversal makes them meet, and 6.6 meV higher than the band there. That is more than the splitting, so the edge has been moved by something else, and no linear coefficient describes it.", "Spins at the conduction edge: the band's two branches lie within 1 meV of each other. Near the zone-boundary point k = (0, 0, 1.5) they have no splitting that is linear in k, or one with a coefficient under 0.05 eV Å. The fit gives about 0.005, which is too small to be resolved here."]}, "run_times": {"this_property": ["r²SCAN single point, 2 runs (4 atoms): 4 s (81 k-points) and 9 s (338 k-points) on 4 vCPUs.", "r²SCAN single point with band energies, 3 runs (4 atoms, 81 k-points): from 4 s (bands at 3 k-points) to 9 s (bands at 50 k-points) on 4 vCPUs (AMD EPYC), summing to 18 s.", "r²SCAN+SOC single point with band energies (4 atoms, 81 k-points, with a search for the band edges over many further k-points): 85 s on 16 vCPUs (Intel Xeon).", "Together these used 25 vCPU-minutes."]}}